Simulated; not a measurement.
{"formula": "Y3MgFe", "space_group": "C2/m", "property": "orbital make-up of the electronic states", "method": {"name": "r²SCAN, with Löwdin's projections of the states", "program": "our DFT code", "known_error": "In our tests on 61 crystals, our DFT code and VASP agreed within 0.05 eV on a centre and 1 point on a share nine times in ten, but another choice of orbitals often changes a share by 10 to 60% of itself, and typically moves a centre by 0.1 eV, or by 0.3 for an early metal's d and 0.7 for a metal's p."}, "notes": ["Our DFT code projects the states on free atoms' orbitals, made orthogonal by Löwdin's method, and our own script averages over energy, so counts and shares are approximate.", "A shell's centre is the mean energy of the middle 80% of its filled states, over all its element's atoms, and its marks are the means around their 10% and 90% points. Its count includes its share of the bonds, so a formally empty shell has one too.", "Energies are from the Fermi level, and states are counted down to −12 eV, or −17 for Y 4d. A shell may have gaps between its marks, so its centre is a mean and needn't be a level. Weight in a distant band can pull a mark far out, and the centre too.", "Densities of states are of both spins, and are converged to about 5%, except beside narrow peaks and in dips. Those at the Fermi level are averaged over about 0.1 eV, so beside a steep edge they take in its tail.", "The rest of the states lies in shells that aren't named, such as most elements' outer s, or in no orbital, as between the atoms. Most metals' empty p shells aren't projected on, so their neighbours' counts and shares take in part of that weight.", "The d shell of Y is wide enough to take in part of the neighbours' states, so its weight in the filled states and at the Fermi level can be too high.", "The remaining notes are on the crystal's structure and ground state.", "r²SCAN puts the magnetic metals Cr, Fe and Co too low in energy beside many of their compounds, so one that has been made can seem unstable, most of all where that element is among its competing phases.", "r²SCAN can give a metal moments that are too large, or that the real one lacks, and can choose the wrong order."], "values": {"filled_shells": {"Y 4d": {"electrons_per_atom": 2.2, "centre_eV": -1.18, "lower_mark_eV": -2.9, "upper_mark_eV": -0.2}, "Fe 3d": {"electrons_per_atom": 6.8, "centre_eV": -2.37, "lower_mark_eV": -3.6, "upper_mark_eV": -0.8}}, "states_at_the_fermi_level_per_eV_per_atom": 0.81, "mean_states_per_eV_per_atom_in_ranges_from_the_fermi_level": {"−1.5 to 0 eV": 0.99, "−0.3 to 0 eV": 1.03, "0 to 0.3 eV": 0.9, "0 to 1.5 eV": 1.11}, "shares_at_the_fermi_level_percent": {"Y 4d": 67, "Fe 3d": 10, "the rest": 23}, "states_at_the_fermi_level_per_eV_per_atom_of_its_element": {"Y 4d": 0.9, "Fe 3d": 0.39}}, "structure": {"cell": {"a": 16.6, "b": 3.622, "c": 9.081, "beta": 92.39}, "sites": [["Y", "4i", 0.0606, 0, 0.2372], ["Y", "4i", 0.2496, 0, 0.798], ["Y", "4i", 0.3981, 0, 0.4362], ["Mg", "4i", 0.4081, 0, 0.0662], ["Fe", "4i", 0.216, 0, 0.4402]], "relaxed_in": "r²SCAN", "starting_structure": "a calculated one from the Alexandria database"}, "ground_state": {"method": "r²SCAN", "program": "our DFT code", "energy_above_hull_meV_per_atom": 81, "magnetic_order": "antiferromagnetic"}, "notes_on_the_results": {"notes": ["Within 1.5 eV of the Fermi level the density of states, per eV and atom and averaged over about 0.1 eV, is highest (1.41) at +0.75 eV. Within 1.5 eV of the Fermi level it is lowest (0.71) at −1.45 eV."]}, "run_times": {"this_property": ["Our DFT code, r²SCAN single point with density of states, 2 runs (20 atoms, 1,444-point k-mesh for the density of states, spin-polarised): 12 min (300 k-points) and 25 min (675 k-points) on 16 vCPUs (AMD EPYC)."]}}